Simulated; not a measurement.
{"formula": "FrRbTe", "space_group": "Pnma", "property": "relaxed structure and formation energy", "method": {"name": "r²SCAN+rVV10", "program": "dft", "known_error": "On compounds with a large volume per atom in our tests, it missed measured formation enthalpies by 0.06 eV per atom and volumes by 1.7% on average."}, "notes": ["A learned potential took the relaxation's first steps, and DFT finished it. No distortion of lower symmetry was looked for, except any that an order of spins or orbitals brings, so the crystal may be unstable against one.", "The values with spin–orbit coupling rest on a further run, with no atom moved. All the others leave it out.", "The hull is built from a list of measured and predicted phases of these elements, in the same method. Most of those were relaxed by a learned potential and then loosely by DFT, which in a few left the potential's cell as it was.", "The formation energy is relative to bcc Fr (a calculated form, as the solid has never been made), bcc Rb and trigonal Te.", "Nearly all the compounds of Fr from which the hull is built are copies of like elements' compounds, so a missing competing phase is likelier than usual.", "Francium has no stable isotope, so this crystal is radioactive.", "The gap in r²SCAN+rVV10 is typically 20 to 30% too narrow, by our tests.", "With spin–orbit coupling a gap in r²SCAN+rVV10 is usually too narrow, so it needn't be nearer the real one than the gap without."], "values": {"formation_energy_eV_per_atom": -1.215, "energy_above_hull_meV_per_atom": 0, "band_gap_eV": 2.17, "gap_is_direct": true, "least_direct_gap_eV": 2.17, "density_g_per_cm3": 4.96, "volume_Å3_per_atom": 48.7, "magnetic_order": "none", "formation_energy_with_spin_orbit_eV_per_atom": -1.215, "band_gap_with_spin_orbit_eV": 2.01, "least_direct_gap_with_spin_orbit_eV": 2.01, "dimensions_of_bonding": 3, "is_polar": false, "nearest_neighbours_Å": {"Rb–Te": 3.59, "Fr–Te": 3.91}, "neighbours": {"Fr": "5 Te (1 at 3.91, 2 at 4.04 and 2 at 4.18 Å) and 2 Rb at 4.16 Å", "Rb": "4 Te (3 at 3.59 and 1 at 3.64 Å) [RbTe₄ tetrahedron, angles 102 to 118°]", "Te": "4 Rb (3 at 3.59 and 1 at 3.64 Å) and 5 Fr (1 at 3.91, 2 at 4.04 and 2 at 4.18 Å)"}, "lowest_mixture_of_other_formulas": [{"formula": "Fr2Te", "space_group": "Pnma", "share_of_atoms": 0.5, "formation_energy_eV_per_atom": -1.177, "structure_is_by_analogy": true}, {"formula": "Rb2Te", "space_group": "Pnma", "share_of_atoms": 0.5, "formation_energy_eV_per_atom": -1.198, "structure_is_from": "the Materials Project"}], "energy_above_that_mixture_meV_per_atom": -27}, "structure": {"cell": {"a": 9.287, "b": 5.838, "c": 10.78}, "sites": [["Fr", "4c", 0.0183, 0.25, 0.1911], ["Rb", "4c", 0.1553, 0.25, 0.5775], ["Te", "4c", 0.2646, 0.25, 0.8968]], "relaxed_in": "r²SCAN+rVV10", "before_relaxation": {"source": "a guess, made by putting other elements into another crystal's structure, with its cell estimated from like compounds, by learned potentials and a fit to DFT's volumes", "space_group": "Pnma", "cell": {"a": 9.57, "b": 5.752, "c": 11.136}, "sites": [["Fr", "4c", 0.0254, 0.25, 0.1809], ["Rb", "4c", 0.1479, 0.25, 0.5743], ["Te", "4c", 0.2618, 0.25, 0.8885]]}}, "notes_on_the_results": {"notes": ["Another structure of this formula, one built by analogy with a form of CsNaTe, in space group P4/nmm, lies 30 meV per atom above the crystal.", "The relaxed crystal is itself among the listed phases, one built by analogy with a form of CsRbTe.", "No moments survive from a start with parallel spins.", "The band gap is direct, at Γ."]}, "run_times": {"relaxation_and_ground_state": ["The learned potential PET-MAD, first guess at the structure, which DFT may not use (12 atoms): 9 s on 4 vCPUs (AMD EPYC).", "r²SCAN+rVV10 single point, 2 runs (12 atoms): 36 s (12 k-points) and 2.1 min (24 k-points, spin-polarised) on 4 vCPUs (Intel Xeon).", "r²SCAN+rVV10 relaxation, 2 runs (12 atoms): 37 s (72 k-points, 2 steps) and 92 s (24 k-points, 11 steps) on 16 vCPUs.", "r²SCAN+rVV10 single point with band energies (12 atoms, 24 k-points, bands at 54 k-points): 34 s on 16 vCPUs (Intel Xeon).", "r²SCAN+rVV10 single point with band energies (12 atoms, 24 k-points, bands at 11 k-points): 56 s on 4 vCPUs (Intel Xeon).", "r²SCAN+rVV10+SOC single point with band energies, 2 runs (12 atoms, 12 k-points): 67 s (bands at 13 k-points) and 15 min (with a search for the band edges over many further k-points) on 16 vCPUs.", "Together these used 5.3 vCPU-hours."]}}